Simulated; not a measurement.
{"formula": "Ba2SrBi6Ta6O27", "space_group": "Immm", "property": "orbital make-up of the electronic states", "method": {"name": "r²SCAN, with Löwdin's projections of the states", "program": "our DFT code", "known_error": "In our tests on 61 crystals, our DFT code and VASP agreed within 0.05 eV on a centre and 1 point on a share nine times in ten, but another choice of orbitals often changes a share by 10 to 60% of itself, and typically moves a centre by 0.1 eV, or by 0.3 for an early metal's d and 0.7 for a metal's p."}, "notes": ["Our DFT code projects the states on free atoms' orbitals, made orthogonal by Löwdin's method, and our own script averages over energy, so counts and shares are approximate.", "A shell's centre is the mean energy of the middle 80% of its filled states, over all its element's atoms, and its marks are the means around their 10% and 90% points. Its count includes its share of the bonds, so a formally empty shell has one too.", "What a shell has below the lowest energy that is counted, as in the 2s bands of N, O and F, is left out, so its count can be short.", "Energies are from the valence-band top, and states are counted down to −12 eV, or −17 for Ba 5p and Bi 6s. A shell may have gaps between its marks, so its centre is a mean and needn't be a level. Weight in a distant band can pull a mark far out, and the centre too.", "The shares of the highest filled and the lowest empty state are means over any states that are degenerate with them. Those within 0.3 eV can differ, since a flatter band nearby can outweigh that state.", "The rest of the states lies in shells that aren't named, such as most elements' outer s, or in no orbital, as between the atoms. Most metals' empty p shells aren't projected on, so their neighbours' counts and shares take in part of that weight.", "The empty d shells of Ba and Sr are projected on for the shares, and not for the counts.", "The d shells of Ba and Sr are wide enough to take in part of the neighbours' states, so their weight in the filled states can be too high.", "These states are calculated without spin–orbit coupling, which would split Ba 5p, Bi 6p and Ta 5d.", "The remaining notes are on the crystal's structure and ground state.", "With spin–orbit coupling a gap in r²SCAN is usually too narrow, so it needn't be nearer the real one than the gap without."], "caution": "The crystal's structure or ground state is in some doubt; see the notes after the results.", "values": {"filled_shells": {"Ba 5p": {"electrons_per_atom": 5.9, "centre_eV": -10.06, "lower_mark_eV": -10.3, "upper_mark_eV": -7.6}, "Bi 6s": {"electrons_per_atom": 1.8, "centre_eV": -8.78, "lower_mark_eV": -10.3, "upper_mark_eV": -1.9}, "Bi 6p": {"electrons_per_atom": 1.3, "centre_eV": -3.69, "lower_mark_eV": -5.3, "upper_mark_eV": -1.7}, "Ta 5d": {"electrons_per_atom": 2.4, "centre_eV": -3.82, "lower_mark_eV": -5.5, "upper_mark_eV": -2.1}, "O 2p": {"electrons_per_atom": 5.0, "centre_eV": -2.49, "lower_mark_eV": -5.0, "upper_mark_eV": -0.7}}, "shares_within_0.3_eV_of_the_valence_band_top_percent": {"O 2p": 95, "Ba 5d": 1, "Bi 6s": 1, "the rest": 2}, "shares_within_0.3_eV_of_the_conduction_band_bottom_percent": {"Ta 5d": 57, "Bi 6p": 29, "O 2p": 5, "Ba 5d": 1, "Bi 6s": 1, "the rest": 8}, "shares_of_the_highest_filled_state_percent": {"O 2p": 97, "the rest": 3}, "shares_of_the_lowest_empty_state_percent": {"Ta 5d": 97, "Ba 5d": 2, "Sr 4d": 1}}, "structure": {"cell": {"a": 3.925, "b": 11.78, "c": 24.777}, "sites": [["Ba", "4g", 0, 0.3335, 0], ["Sr", "2a", 0, 0, 0], ["Bi", "4i", 0, 0, 0.1983], ["Bi", "8l", 0, 0.3369, 0.2022], ["Ta", "4i", 0, 0, 0.4106], ["Ta", "8l", 0, 0.3359, 0.4131], ["O", "2c", 0.5, 0.5, 0], ["O", "4h", 0, 0.3307, 0.5], ["O", "4i", 0, 0, 0.3354], ["O", "4j", 0.5, 0, 0.0732], ["O", "4j", 0.5, 0, 0.2505], ["O", "4j", 0.5, 0, 0.4184], ["O", "8l", 0, 0.163, 0.0793], ["O", "8l", 0, 0.1678, 0.2501], ["O", "8l", 0, 0.1677, 0.4169], ["O", "8l", 0, 0.3502, 0.3378]], "relaxed_in": "r²SCAN", "starting_structure": "a calculated one from the Materials Project"}, "ground_state": {"method": "r²SCAN", "program": "our DFT code", "energy_above_hull_meV_per_atom": 19, "magnetic_order": "none"}, "notes_on_the_results": {"notes": ["The highest energy at which Ba 5p holds most of the states is −9.80 eV, with no empty range between that and the next filled states.", "The remaining notes are on the crystal's structure and ground state.", "The ground state's band edges weren't searched for again with spin–orbit coupling, so its gap with that may be too wide.", "Without spin–orbit coupling, a wide gap in r²SCAN of an oxide of Bi is typically within about 10% of the measured edge of absorption."]}, "run_times": {"this_property": ["Our DFT code, r²SCAN single point with density of states, 2 runs (42 atoms, 7×7×7 k-mesh, 14×14×14 k-mesh for the density of states): 7.7 to 8.3 min each on 16 vCPUs (AMD EPYC).", "Of these, the runs added for the analysis of the shells (methods run: r²SCAN) used 2.2 vCPU-hours.", "Of these, the runs added for the analysis of the band edges (methods run: r²SCAN) used 2.1 vCPU-hours.", "A calculation may also rest on runs that weren't added for it."]}}